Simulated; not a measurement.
{"formula": "BiSbS3", "space_group": "Pnma", "property": "phonon spectrum", "method": {"name": "harmonic phonons by finite displacements in r²SCAN+rVV10", "program": "The DFT code for the forces and phonopy 4.13 for the dynamical matrices, with our own scripts for the force constants, their interpolation and the sums", "known_error": "In our tests of r²SCAN on insulators without moments, the highest optical frequency at Γ, without any longitudinal shift, was typically 1.3% from the measured one (91 crystals) and the entropy at 298 K 1.2% (62), with nine in ten within about 6 and 4%, but one soft polar mode was 30% too low. Those tests had phonopy's usual interpolation, and not this one, which hasn't been tested against measurement. It's least sure for the softest sound waves, which it can make too stiff or too soft, and so for the displacements, above all in layers, chains or molecules."}, "notes": ["The force constants are from frozen waves at 9 distinct wavevectors, on a superlattice that is at least 15 Å across.", "The LO–TO splitting is from Born charges and ε∞ found by perturbation theory with r²SCAN.", "The optical frequencies at Γ are without the shift of the longitudinal modes.", "The sums over the modes are given whether or not the crystal survives to each temperature, and leave out anharmonicity and thermal expansion.", "An instability between the calculated wavevectors could be missed, as could a weak one to a uniform strain.", "The Debye temperature is that of a Debye spectrum with the same mean frequency, and can lie far from the usual one, which rests on the sound waves.", "Wavevectors q are in the reciprocal axes of the conventional cell.", "The vibrations are calculated without spin–orbit coupling, which can shift them with such heavy atoms.", "The remaining notes are on the crystal's structure and ground state.", "Without spin–orbit coupling, the gap in r²SCAN+rVV10 of a compound of Pb, Bi or Po can be far wider than the real one, as it is in PbTe and Bi₂Te₃.", "With spin–orbit coupling a gap in r²SCAN+rVV10 is usually too narrow, so it needn't be nearer the real one than the gap without."], "values": {"has_imaginary_modes": false, "highest_frequency_cm-1": 314, "optical_frequencies_at_gamma_cm-1": [13, 16, 35, 42, 43, 46, 49, 52, 54, 55, 56, 56, 58, 62, 71, 86, 90, 92, 99, 108, 111, 117, 119, 125, 140, 155, 168, 170, 176, 177, 188, 193, 193, 195, 196, 199, 205, 220, 221, 222, 224, 226, 226, 228, 247, 256, 256, 259, 264, 268, 269, 283, 285, 286, 292, 302, 311], "highest_longitudinal_frequency_at_gamma_cm-1": 314, "frequencies_at_zone_boundary_cm-1": {"q = (0, 0, 1/2)": [8, 8, 12, 12, 28, 28, 42, 42, 48, 48, 52, 52, 55, 55, 56, 56, 73, 73, 84, 84, 100, 100, 108, 108, 118, 118, 133, 133, 165, 165, 169, 169, 183, 183, 194, 194, 194, 194, 205, 205, 221, 221, 223, 223, 225, 225, 247, 247, 258, 258, 263, 263, 269, 269, 284, 284, 291, 291, 312, 312], "q = (1/2, 0, 1/2)": [18, 18, 23, 23, 26, 26, 38, 38, 51, 51, 53, 53, 53, 53, 56, 56, 60, 60, 88, 88, 104, 104, 114, 114, 119, 119, 164, 164, 166, 166, 172, 172, 191, 191, 193, 193, 195, 195, 195, 195, 221, 221, 226, 226, 239, 239, 240, 240, 257, 257, 263, 263, 270, 270, 273, 273, 294, 294, 311, 311], "q = (1/2, 0, 0)": [19, 19, 23, 23, 26, 26, 38, 38, 47, 47, 52, 52, 53, 53, 60, 60, 64, 64, 88, 88, 99, 99, 114, 114, 120, 120, 162, 162, 169, 169, 172, 172, 187, 187, 190, 190, 193, 193, 205, 205, 221, 221, 226, 226, 234, 234, 247, 247, 254, 254, 264, 264, 268, 268, 286, 286, 289, 289, 308, 308], "q = (0, 1/2, 1/2)": [42, 42, 48, 48, 52, 52, 52, 52, 58, 58, 63, 63, 70, 70, 76, 76, 95, 95, 102, 102, 114, 114, 123, 123, 129, 129, 135, 135, 165, 165, 172, 172, 177, 177, 186, 186, 208, 208, 212, 212, 216, 216, 221, 221, 231, 231, 233, 233, 238, 238, 242, 242, 256, 256, 263, 263, 285, 285, 289, 289], "q = (0, 1/2, 0)": [43, 43, 47, 47, 52, 52, 53, 53, 58, 58, 62, 62, 70, 70, 77, 77, 95, 95, 101, 101, 117, 117, 121, 121, 128, 128, 136, 136, 165, 165, 172, 172, 176, 176, 185, 185, 211, 211, 213, 213, 213, 213, 220, 220, 231, 231, 234, 234, 239, 239, 241, 241, 256, 256, 263, 263, 285, 285, 288, 288], "q = (1/2, 1/2, 0)": [43, 43, 43, 43, 52, 52, 52, 52, 64, 64, 64, 64, 77, 77, 77, 77, 98, 98, 98, 98, 116, 116, 116, 116, 147, 147, 147, 147, 157, 157, 157, 157, 189, 189, 189, 189, 202, 202, 202, 202, 216, 216, 216, 216, 235, 235, 235, 235, 240, 240, 240, 240, 259, 259, 259, 259, 287, 287, 287, 287], "q = (1/2, 1/2, 1/2)": [44, 44, 44, 44, 52, 52, 52, 52, 64, 64, 64, 64, 77, 77, 77, 77, 98, 98, 98, 98, 116, 116, 116, 116, 147, 147, 147, 147, 155, 155, 155, 155, 189, 189, 189, 189, 203, 203, 203, 203, 218, 218, 218, 218, 232, 232, 232, 232, 242, 242, 242, 242, 260, 260, 260, 260, 287, 287, 287, 287]}, "dispersion_cm-1": {"(ζ, 0, 0)": {"ζ = 0": [0, 0, 0, 13, 16, 35, 43, 46, 47, 49, 52, 54, 55, 56, 56, 58, 62, 71, 86, 90, 99, 105, 108, 111, 117, 119, 140, 155, 168, 170, 176, 177, 180, 188, 193, 193, 195, 196, 205, 220, 221, 221, 222, 224, 226, 226, 247, 248, 256, 256, 263, 264, 269, 283, 284, 285, 286, 292, 302, 312], "ζ = 1/4*": [6, 15, 17, 19, 21, 37, 40, 41, 43, 44, 53, 53, 54, 58, 59, 62, 64, 64, 87, 91, 99, 100, 114, 116, 117, 118, 148, 161, 169, 171, 173, 173, 184, 188, 190, 192, 194, 194, 204, 211, 221, 221, 225, 225, 226, 234, 246, 248, 255, 255, 263, 265, 269, 274, 285, 286, 289, 291, 304, 311], "ζ = 1/2": [19, 19, 23, 23, 26, 26, 38, 38, 47, 47, 52, 52, 53, 53, 60, 60, 64, 64, 88, 88, 99, 99, 114, 114, 120, 120, 162, 162, 169, 169, 172, 172, 187, 187, 190, 190, 193, 193, 205, 205, 221, 221, 226, 226, 234, 234, 247, 247, 254, 254, 264, 264, 268, 268, 286, 286, 289, 289, 308, 308]}, "(0, ζ, 0)": {"ζ = 0": [0, 0, 0, 13, 16, 35, 42, 43, 46, 49, 52, 54, 55, 56, 57, 58, 62, 71, 86, 90, 92, 99, 108, 111, 119, 125, 140, 155, 168, 170, 176, 177, 188, 193, 193, 194, 196, 199, 205, 210, 221, 222, 224, 226, 226, 228, 247, 256, 256, 259, 264, 268, 269, 271, 283, 285, 286, 292, 302, 311], "ζ = 1/4*": [29, 33, 36, 41, 41, 44, 51, 56, 56, 56, 57, 59, 67, 69, 69, 76, 79, 89, 90, 101, 103, 106, 108, 110, 114, 117, 146, 151, 155, 157, 171, 172, 182, 184, 184, 186, 189, 192, 214, 218, 218, 221, 225, 230, 237, 241, 241, 242, 246, 247, 253, 253, 260, 263, 266, 267, 283, 287, 297, 300], "ζ = 1/2": [43, 43, 47, 47, 52, 52, 53, 53, 58, 58, 62, 62, 70, 70, 77, 77, 95, 95, 101, 101, 117, 117, 121, 121, 128, 128, 136, 136, 165, 165, 172, 172, 176, 176, 185, 185, 211, 211, 213, 213, 213, 213, 220, 220, 231, 231, 234, 234, 239, 239, 241, 241, 256, 256, 263, 263, 285, 285, 288, 288]}, "(0, 0, ζ)": {"ζ = 0": [0, 0, 0, 13, 18, 35, 42, 43, 46, 49, 52, 54, 55, 56, 56, 62, 67, 71, 86, 90, 92, 99, 108, 111, 117, 119, 125, 141, 155, 168, 170, 176, 177, 188, 193, 193, 195, 196, 199, 215, 220, 221, 224, 226, 226, 226, 228, 256, 256, 259, 264, 267, 268, 269, 283, 286, 286, 292, 311, 314], "ζ = 1/4*": [5, 7, 11, 14, 17, 34, 42, 42, 47, 48, 51, 54, 55, 56, 56, 58, 70, 72, 84, 88, 94, 102, 106, 110, 117, 119, 128, 138, 158, 168, 169, 172, 179, 187, 193, 193, 194, 195, 200, 211, 220, 221, 221, 224, 226, 226, 236, 254, 257, 260, 262, 266, 267, 269, 283, 285, 288, 292, 311, 314], "ζ = 1/2": [8, 8, 12, 12, 28, 28, 42, 42, 48, 48, 52, 52, 55, 55, 56, 56, 73, 73, 84, 84, 100, 100, 108, 108, 118, 118, 133, 133, 165, 165, 169, 169, 183, 183, 194, 194, 194, 194, 205, 205, 221, 221, 223, 223, 225, 225, 247, 247, 258, 258, 263, 263, 269, 269, 284, 284, 291, 291, 312, 312]}}, "density_of_states": {"bin_width_cm-1": 20, "percent_of_modes": [1, 5, 14, 8, 6, 7, 3, 4, 7, 7, 7, 10, 8, 6, 5, 2]}, "mean_frequency_cm-1": 157, "mean_frequency_by_element_cm-1": {"Bi": 75, "Sb": 101, "S": 204}, "debye_temperature_of_the_mean_frequency_K": 302, "widest_gap_cm-1": 0, "zero_point_energy_meV_per_atom": 29.3, "vibrational_free_energy_meV_per_atom": {"50 K": 28, "100 K": 23, "200 K": 0, "298 K": -34, "600 K": -181, "1000 K": -435}, "vibrational_entropy_J_per_K_mol_atoms": {"50 K": 6.3, "100 K": 14.9, "200 K": 28.4, "298 K": 37.5, "600 K": 54.4, "1000 K": 67.0}, "isochoric_heat_capacity_J_per_K_mol_atoms": {"50 K": 8.9, "100 K": 16.3, "200 K": 21.9, "298 K": 23.5, "600 K": 24.6, "1000 K": 24.8}, "isochoric_specific_heat_at_298_K_J_per_g_K": 0.275, "mean_on_site_force_constant_N_per_m": {"Bi": 104, "Sb": 104, "S": 86}, "rms_displacement_along_one_axis_at_298_K_Å": {"Bi": 0.134, "Sb": 0.133, "S": 0.131}, "rms_displacement_along_one_axis_at_0_K_Å": {"Bi": 0.039, "Sb": 0.044, "S": 0.057}, "rms_displacement_by_axis_at_298_K_Å": {"Bi": {"a": 0.128, "b": 0.11, "c": 0.159}, "Sb": {"a": 0.14, "b": 0.121, "c": 0.138}, "S": {"a": 0.138, "b": 0.12, "c": 0.134}}}, "structure": {"cell": {"a": 10.571, "b": 3.935, "c": 12.783}, "sites": [["Bi", "4c", 0.1668, 0.25, 0.0334], ["Sb", "4c", 0.0325, 0.25, 0.6404], ["S", "4c", 0.1383, 0.25, 0.4653], ["S", "4c", 0.3216, 0.25, 0.2059], ["S", "4c", 0.4641, 0.25, 0.6245]], "relaxed_in": "r²SCAN+rVV10", "starting_structure": "a calculated one from the Alexandria database"}, "ground_state": {"method": "r²SCAN+rVV10", "program": "dft", "energy_above_hull_meV_per_atom": 25, "magnetic_order": "none"}, "notes_on_the_results": {"notes": ["For the interpolation, each force constant, apart from the dipoles' part, which is summed by Ewald's method, is shared among its pair's periodic images, with weights that fall as the seventh power of their distance, and the shares are then adjusted to meet Born and Huang's conditions of rotational invariance and zero stress. That leaves the modes at the superlattice's own wavevectors as they were calculated.", "The zone's boundary is listed only where a wave doubles the cell. The softest mode there has 51% of its kinetic energy on Bi, 27% on Sb and 22% on S, and moves the atoms mostly along b.", "The spectrum has no gap wider than 6 cm⁻¹.", "The dispersion's lines are in the reciprocal axes of the conventional cell, and run from Γ up to the wave that doubles the primitive cell. A point with * is interpolated, which is least sure for the lowest branches, and can make a real mode imaginary, or an imaginary one real. At ζ = 0 the longitudinal modes have their shift for that direction.", "The remaining notes are on the crystal's structure and ground state.", "Another structure of this formula, one from the Materials Project in space group Pnma too but with its atoms arranged differently, lies 23 meV per atom below the crystal."]}, "run_times": {"this_property": ["r²SCAN+rVV10 single point (20 atoms, 48 k-points): 35 s on 4 vCPUs (AMD EPYC).", "r²SCAN+rVV10 single point, 82 runs: from 12 s (20 atoms, 48 k-points) to 75 s (40 atoms, 24 k-points) on 16 vCPUs (AMD EPYC), summing to 60 min.", "r²SCAN+rVV10 single point, 30 runs (80 atoms, 12 k-points): 82 s to 2.8 min each on 16 vCPUs, summing to 54 min.", "r²SCAN DFPT permittivity and Born charges with their ground state (20 atoms, 32 k-points, further k-points of its own for the field's response): 80 s on 16 vCPUs (AMD EPYC).", "phonopy, phonon spectrum and thermal properties from given force constants (20 atoms): 3 s on 4 vCPUs (AMD EPYC).", "phonopy, phonon spectrum and thermal properties from given force constants (20 atoms): 38 s on 1 vCPU (Intel Xeon).", "phonopy, phonon density of states from given force constants (20 atoms): 6 s on 1 vCPU (Intel Xeon).", "phonopy, phonon dispersion from given force constants (20 atoms): 1 s on 1 vCPU (Intel Xeon).", "Together these used 31 vCPU-hours."]}}